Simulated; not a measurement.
{"material": "amorphous Hf₂Si₂O₅N₂", "defect": "Ga in place of Si", "method": "These results are calculated by density functional theory, in the hybrid HSE06 unless a key names another functional. The film is modelled by 6 periodic cells, with no surface, which were chosen from 12 for a low energy, a wide gap and few dangling bonds. First the learned potential PET-MAD-S 1.6 quenched them from the melt at about 70 K/ps, with springs to keep hot anions from pairing. r²SCAN then aged each by keeping whichever of over 100 local disturbances lowered it, and r²SCAN+rVV10 relaxed it to zero stress. Plain r²SCAN then relaxed its atoms once more. Each site is a random Si atom of a cell. The film only relaxes about the defect, and isn't melted or annealed with it, so an impurity that was there during growth may be bonded otherwise. Our plane-wave PAW DFT code relaxed each charge at fixed volume and spin, first in r²SCAN (500 eV) from distorted starts and from the neighbouring charges' structures, and then in HSE06 (450 eV) from the best of those, at Γ. Spin–orbit coupling and zero-point motion are left out. Charged cells have Kumagai and Oba's correction, and vertical levels that of Gake et al., both in our own code, with the film's dielectric constants from perturbation theory in r²SCAN, at Γ in one to three of its cells.", "known_error": "In our tests, mostly on vacancies, H and main-group guests in oxides and nitrides, a site's thermodynamic level in HSE06 moved by 0.05 eV in VASP at the same structures (root mean square), by 0.2 in a cell four times as large, and by 0.2 with 60% more starts, which moved a mean of six sites by 0.1. Most hardly moved, and a few by 1 eV or more. Those starts moved HSE06's vertical levels by 0.4 eV, and formation energies in both HSE06 and r²SCAN by 0.2, apart from two sites in Si₃N₄. Where we compared them, HSE06's gaps of such cells lay from about 1.5 eV under measured ones (SiO₂ and AlN) to about 1 over (Nb₂O₅), so whether a level near an edge is in a real film's gap isn't settled.", "check_against_measurements": "We found no measured level of an identified defect in an amorphous nitride. In HSE06, eleven vertical levels in amorphous oxides were 0.9 eV from measured absorption, photoemission and detrapping energies (root mean square), which misses our bar of 0.6, though an absorption also has the attraction that these leave out. The error in a change was 1.2 eV, against 2.1 for predicting none. HSE06's thermodynamic levels in two silicate glasses failed against redox potentials in melts: under 80% of pairs were in order, and changes were worse than predicting none. A melt compensates each charge and these cells don't, and the errors follow the defect's charge, by about 1 eV for each unit.", "definitions": "A level is the Fermi level at which two relaxed charges are equal in energy, whatever barrier lies between them. A vertical level keeps the atoms of its first charge, and has no attraction between electron and hole. Each method's edges are its own highest filled and lowest empty levels of the same cell with nothing added. They can be tail states, and they and the film's own traps can lie on the miscoordinated atoms that a fast quench leaves. U is the level at which a charge gains an electron less that at which it loses one. It is given only at sites where every carrier is on or beside the defect, and the spin on the Ga changes in both steps with no bond between anions made or broken, so its mean needn't be the difference of the mean levels. A carrier counts as spread if under about half of it lies in a sphere of 15 atoms' volume. So small a cell can't hold a shallow, hydrogen-like state. A state with no unpaired electron is spin-restricted. Each method has its own state of each charge, which is the lowest that it found, except that one with a spread carrier has to be 0.7 eV lower to count, and one with a carrier trapped elsewhere 0.5 eV. Charges that weren't tried can be lower, as the film itself can trap further carriers. A bond is any contact within 0.45 Å of the covalent radii's sum that no third atom bridges at over 80°. Formation energies have the Fermi level at the method's own valence edge, and exchange atoms with α-Ga and Si. They leave out what the glass itself gained, where undoing the defect shows a gain. If the Ga held all the change, its formal valence would be the charge plus 4. An atom's spin or share is that in its Voronoi cell.", "charges_tried": ["0", "−1", "−2", "−3"], "site": "5 of 6", "place_angstrom": [0.84, 4.42, 0.93], "bonds_of_the_Si_that_was_there_in_r2scan": "O at 1.64, O at 1.64, N at 1.67, N at 1.68 Å", "the_host_cells_atoms_by_number_of_bonds_in_r2scan": {"Hf": {"4": 2, "5": 2, "6": 10, "7": 6}, "N": {"3": 11, "4": 8, "5": 1}, "O": {"2": 23, "3": 24, "4": 3}, "Si": {"4": 20}}, "structure_before_relaxing_made_from_the_r2scan_host": {"lattice_angstrom": [[10.618, -0.481, -0.106], [-0.513, 11.614, -0.284], [-0.089, -0.256, 11.61]], "positions_angstrom": {"Hf1": [6.09, 10.87, 4.7], "Hf2": [5.88, 0.7, 11.68], "Hf3": [9.76, 3.67, 6.21], "Hf4": [1.76, 4.45, 9.17], "Hf5": [2.47, 8.96, 8.69], "Hf6": [9.91, 1.91, 2.24], "Hf7": [1.46, 0.13, 4.27], "Hf8": [2.86, 9.08, 4.97], "Hf9": [1.27, 7.53, 0.09], "Hf10": [4.61, 1.4, 3.72], "Hf11": [6.99, 8.47, 8.68], "Hf12": [1.08, 6.0, 3.4], "Hf13": [9.9, 6.25, 8.95], "Hf14": [1.81, 0.58, 9.73], "Hf15": [5.32, -0.4, 8.41], "Hf16": [8.43, -0.03, 9.3], "Hf17": [5.89, 6.72, 4.88], "Hf18": [1.42, 6.44, 6.51], "Hf19": [10.07, 9.62, 10.82], "Hf20": [10.38, 9.17, 7.0], "N21": [6.14, 7.63, 6.65], "N22": [10.36, 0.13, 10.39], "N23": [6.43, 0.44, 9.86], "N24": [4.68, 5.22, 5.79], "N25": [2.71, 1.22, 2.49], "N26": [1.7, 9.86, 3.48], "N27": [3.56, 3.17, 3.98], "N28": [1.33, 4.07, 2.5], "N29": [8.08, 9.82, 10.1], "N30": [0.23, 5.09, 7.69], "N31": [3.77, 3.9, 9.77], "N32": [4.62, 10.05, 6.0], "N33": [8.84, 2.13, 9.4], "N34": [4.44, 7.88, 3.98], "N35": [3.41, 7.6, 6.94], "N36": [6.13, 10.68, 0.53], "N37": [3.26, 1.52, 11.28], "N38": [-0.24, 3.24, 0.46], "N39": [10.15, 5.33, 4.83], "N40": [0.63, 1.97, 3.83], "O41": [10.26, 7.29, 3.1], "O42": [2.8, 5.41, 7.72], "O43": [8.35, 2.83, 2.98], "O44": [2.47, 7.1, 2.05], "O45": [5.02, 6.34, 1.87], "O46": [7.47, 2.22, 0.49], "O47": [5.77, 5.27, 11.04], "O48": [8.82, 7.84, 8.15], "O49": [6.4, 3.51, 9.19], "O50": [4.63, 1.17, 7.47], "O51": [4.69, 9.06, 8.51], "O52": [9.15, 0.14, 1.98], "O53": [9.87, 9.94, 2.9], "O54": [4.3, 8.8, 1.39], "O55": [5.83, 2.0, 2.27], "O56": [2.04, 4.97, 5.07], "O57": [7.78, 6.66, 4.2], "O58": [4.47, 3.91, 0.88], "O59": [8.12, 3.71, 7.21], "O60": [2.02, 1.0, 7.81], "O61": [5.23, 5.86, 8.55], "O62": [1.74, 7.43, 4.76], "O63": [2.45, 8.1, 10.43], "O64": [8.56, 4.93, 9.47], "O65": [5.99, 1.1, 5.02], "O66": [6.79, 4.5, 1.77], "O67": [2.13, 4.4, -0.09], "O68": [7.2, 9.95, 3.24], "O69": [10.13, 1.73, 6.39], "O70": [0.36, 5.96, 1.21], "O71": [8.37, 9.26, 0.91], "O72": [1.72, 9.71, 6.63], "O73": [3.01, 10.9, 9.09], "O74": [3.08, 0.7, 5.34], "O75": [7.27, -1.31, 8.09], "O76": [9.26, 10.97, 7.5], "O77": [0.87, 5.91, 10.16], "O78": [10.39, 10.8, 5.43], "O79": [0.55, 10.12, 9.12], "O80": [3.05, 3.07, 6.58], "O81": [-0.44, 8.03, 10.62], "O82": [4.67, 10.92, 3.02], "O83": [0.99, 2.65, 9.65], "O84": [9.69, 7.99, 5.55], "O85": [0.76, 7.8, 7.92], "O86": [1.76, -0.21, 0.22], "O87": [0.51, 9.14, 1.12], "O88": [6.41, 8.04, 10.59], "O89": [8.33, -0.1, 5.69], "O90": [3.76, 11.34, 0.65], "Si91": [7.13, 2.93, 1.91], "Si92": [9.35, 6.81, 4.5], "Si93": [3.2, 1.47, 6.83], "Si94": [5.55, 5.13, 0.95], "Si95": [10.17, 1.83, 10.39], "Si96": [4.04, 7.54, 2.38], "Si97": [8.38, 10.25, 2.23], "Si98": [0.35, 9.21, 2.73], "Si99": [4.81, 8.63, 6.88], "Si100": [9.75, 0.18, 6.35], "Si101": [8.0, 3.52, 8.86], "Si102": [7.07, 9.29, 11.37], "Si103": [4.27, 6.06, 7.24], "Si104": [4.78, 10.32, 1.49], "Si105": [3.4, 3.22, 11.27], "Si106": [2.08, 2.71, 3.21], "Si107": [3.43, 4.12, 5.36], "Si108": [5.3, 4.61, 9.61], "Si109": [2.92, 0.67, 0.92], "Ga110": [0.84, 4.42, 0.93]}}, "gap_in_hse06_ev": 4.62, "gap_in_r2scan_ev": 3.65, "levels": [{"charges": "0/−1", "above_valence_edge_in_hse06_ev": 0.72, "below_conduction_edge_in_hse06_ev": 3.9, "above_valence_edge_in_r2scan_ev": 0.36, "notes_on_hse06": ["Here the spin changes on the atoms beside the Ga, and hardly on the Ga itself."]}, {"charges": "−1/−2", "above_valence_edge_in_hse06_ev": 4.62, "below_conduction_edge_in_hse06_ev": 0.0, "above_valence_edge_in_r2scan_ev": 3.91, "notes_on_hse06": ["Here it lies above the conduction edge, so charge −2 is at best metastable.", "Here a carrier lies mainly on the film's atoms beyond the defect's first neighbours at charge −2, in a trap that the film has anyway or that the defect made."]}, {"charges": "−2/−3", "above_valence_edge_in_hse06_ev": 3.1, "below_conduction_edge_in_hse06_ev": 1.52, "above_valence_edge_in_r2scan_ev": 2.45, "notes_on_hse06": ["Here a carrier lies mainly on the film's atoms beyond the defect's first neighbours at charge −2, in a trap that the film has anyway or that the defect made."]}, {"charges": "−1/−3", "above_valence_edge_in_hse06_ev": 3.86, "below_conduction_edge_in_hse06_ev": 0.76, "above_valence_edge_in_r2scan_ev": 3.18}], "vertical_levels": [{"from_charge": "0", "to_charge": "−1", "above_valence_edge_in_hse06_ev": 1.61, "below_conduction_edge_in_hse06_ev": 3.01}, {"from_charge": "−3", "to_charge": "−2", "above_valence_edge_in_hse06_ev": 1.51, "below_conduction_edge_in_hse06_ev": 3.11}], "states_in_hse06": [{"charge": "0", "unpaired_electrons": 1, "carriers": "on or beside the defect", "lowest_of_the_charges_tried_at_fermi_levels": "below 0.72 eV", "formation_energy_in_r2scan_ev": 4.42, "bonds_of_the_added_Ga": "O at 1.80, O at 1.81, N at 1.87, N at 1.88 Å", "atoms_with_most_spin": [{"atom": "N38", "spin": 0.66, "from_the_added_atom_angstrom": 1.9, "bonds": "Si at 1.72, Ga at 1.87, Hf at 2.20 Å"}, {"atom": "N33", "spin": 0.16, "from_the_added_atom_angstrom": 4.2, "bonds": "Si at 1.68, Si at 1.72, Hf at 2.24 Å"}, {"atom": "N22", "spin": 0.1, "from_the_added_atom_angstrom": 4.3, "bonds": "Si at 1.69, Hf at 2.20, Hf at 2.25, Hf at 2.25 Å"}], "other_minima": [{"uncorrected_energy_over_this_in_hse06_ev": -0.16, "unpaired_electrons": 1, "carriers": "some trapped elsewhere in the film"}, {"uncorrected_energy_over_this_in_hse06_ev": -0.08, "unpaired_electrons": 1, "carriers": "some trapped elsewhere in the film"}], "unpaired_electrons_tried_in_either_method": [1], "starts": {"HSE06": 3, "r²SCAN": 9}, "largest_force_ev_per_angstrom": 0.036, "relaxed_positions_of_atoms_that_moved_over_0.15_angstrom": {"N28": [1.15, 4.02, 2.53], "N38": [-0.42, 3.14, 0.34], "O67": [2.2, 4.38, -0.22], "O70": [0.24, 6.21, 1.35], "Si95": [10.19, 1.78, 10.24], "Ga110": [0.72, 4.56, 0.79]}}, {"charge": "−1", "unpaired_electrons": 0, "lowest_of_the_charges_tried_at_fermi_levels": "above 0.72 eV and below 3.86 eV", "formation_energy_in_r2scan_ev": 4.79, "correction_included_in_hse06_ev": 0.1, "bonds_of_the_added_Ga": "O at 1.82, N at 1.82, O at 1.84, N at 1.88 Å", "unpaired_electrons_tried_in_either_method": [0], "starts": {"HSE06": 1, "r²SCAN": 8}, "largest_force_ev_per_angstrom": 0.017, "relaxed_positions_of_atoms_that_moved_over_0.15_angstrom": {"N38": [-0.34, 3.07, 0.44], "O46": [7.33, 2.31, 0.4], "O67": [2.23, 4.44, -0.21], "O70": [0.27, 6.18, 1.34], "Ga110": [0.74, 4.48, 0.83]}}, {"charge": "−2", "unpaired_electrons": 1, "carriers": "some trapped elsewhere in the film", "formation_energy_in_r2scan_ev": 8.7, "correction_included_in_hse06_ev": 0.47, "bonds_of_the_added_Ga": "O at 1.81, O at 1.82, N at 1.82, N at 1.88 Å", "atoms_with_most_spin": [{"atom": "Hf12", "spin": 0.58, "from_the_added_atom_angstrom": 3.0, "bonds": "N at 2.10, O at 2.14, O at 2.25, N at 2.33, O at 2.34, O at 2.34, O at 2.39 Å"}], "other_minima": [{"uncorrected_energy_over_this_in_hse06_ev": 0.62, "unpaired_electrons": 1, "carriers": "on or beside the defect"}], "unpaired_electrons_tried_in_either_method": [1], "starts": {"HSE06": 3, "r²SCAN": 13}, "largest_force_ev_per_angstrom": 0.03, "relaxed_positions_of_atoms_that_moved_over_0.15_angstrom": {"N38": [-0.37, 3.08, 0.42], "N39": [10.18, 5.39, 5.01], "O46": [7.3, 2.33, 0.39], "O56": [1.96, 4.87, 5.21], "O67": [2.22, 4.4, -0.22], "O70": [0.28, 6.2, 1.25], "Ga110": [0.71, 4.5, 0.81]}}, {"charge": "−3", "unpaired_electrons": 0, "carriers": "on or beside the defect", "lowest_of_the_charges_tried_at_fermi_levels": "above 3.86 eV", "formation_energy_in_r2scan_ev": 11.15, "correction_included_in_hse06_ev": 0.9, "bonds_of_the_added_Ga": "N at 1.91, O at 1.93, N at 1.97, Hf at 2.98 Å", "unpaired_electrons_tried_in_either_method": [0, 2], "starts": {"HSE06": 1, "r²SCAN": 20}, "largest_force_ev_per_angstrom": 0.051, "relaxed_positions_of_atoms_that_moved_over_0.15_angstrom": {"Hf2": [5.7, 0.58, 11.64], "Hf6": [10.02, 1.94, 2.13], "Hf9": [1.08, 7.67, 0.04], "Hf12": [1.31, 6.09, 3.29], "Hf17": [6.03, 6.67, 5.05], "N28": [1.12, 4.07, 2.57], "N34": [4.76, 7.94, 4.11], "N36": [5.93, 10.54, 0.52], "N37": [3.47, 1.55, 11.38], "N38": [-0.38, 3.26, 0.38], "N39": [10.29, 5.37, 4.97], "O43": [8.29, 2.52, 2.88], "O44": [3.24, 6.18, 2.72], "O45": [5.58, 6.5, 1.82], "O46": [7.32, 2.04, 0.4], "O47": [5.97, 5.16, 11.01], "O49": [6.43, 3.5, 9.02], "O52": [9.52, 0.0, 1.71], "O54": [4.16, 8.63, 1.57], "O55": [5.71, 1.92, 2.2], "O57": [7.86, 6.54, 4.34], "O58": [4.47, 4.13, 0.94], "O66": [6.9, 4.33, 1.73], "O68": [7.35, 10.27, 3.21], "O70": [1.53, 7.77, 2.01], "O71": [8.23, 9.17, 0.99], "O81": [-0.59, 8.06, 10.58], "O86": [1.72, 0.0, 0.12], "O87": [0.32, 9.46, 0.97], "O89": [8.24, -0.03, 5.82], "O90": [3.59, 11.2, 0.72], "Si91": [7.09, 2.73, 1.84], "Si94": [5.73, 5.15, 0.95], "Si96": [4.36, 7.32, 2.57], "Si97": [8.56, 10.25, 2.19], "Si98": [0.54, 9.05, 2.59], "Si104": [4.62, 10.17, 1.53], "Ga110": [0.59, 4.84, 0.84]}}]}